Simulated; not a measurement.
{"material": "Pm-3m YbHg(111) on P6₃/mmc V₂AlC(0001)", "family": "joints between two conductors", "design": {"substrate": "V2AlC", "film": "YbHg", "fit": 1}, "method": "One abrupt interface between two stoichiometric slabs in vacuum, at 0 K, with the film strained to the substrate. Indices are on the axes of each space group's standard setting. Each crystal was relaxed beforehand in r²SCAN+rVV10 in VASP. The learned potential PET-MAD ranked its faces and endings, and with D3 chose the arrangement, and but for magnetic metals and some other magnets set the film's thinning and inner displacements and each slab's far face, which DFT holds as they are. r²SCAN+rVV10 in our DFT code (PAW, 480 eV, dipole correction) relaxed up to 6 Å on each side of the interface, and the same atoms of each slab alone, for up to three pairs of endings. The values are those of the pair with the highest work of separation less the cost of its two cuts, which is the potential's less what the bare slabs gain in DFT.", "check_against_measurements": {"summary": "The works were compared with published values for 30 pairs. The 6 pairs of solid elements, whose values rest on estimated surface energies, were 0.27 J/m² off (root mean square), but the 24 of a metal on a carbide, nitride or boride, mostly measured as liquid drops and then raised by 28% (the median by which the solid metals' calculated surface energies exceed their liquids' measured surface tensions), were 1.3 J/m² too high on average, and their differences hardly beat predicting none (1.15 against 1.26 J/m²). The work functions of 41 faces, nearly all of elements, were 0.31 eV off, and 0.11 eV too low on average. Works between other compounds, and the distance, are unchecked. About a fifth of the library was added after this comparison: most of its magnets, ordered alloys and semimetals, every crystal of over 24 atoms, and those with Pr, Nd or a noble gas.", "properties": {"work of separation": {"bar": "missed, with an error in a change of 1.18 J/m², against a bar of 0.45 and 1.44 for predicting no change", "least_change_taken_as_resolved": "1.45 J/m²"}, "contact potential": {"bar": "missed, with an error in a change of 0.41 eV, against a bar of 0.30 and 0.82 for predicting no change", "least_change_taken_as_resolved": "0.45 eV"}}}, "warnings": ["Nothing tests how far the two crystals would react in time, or whether this interface could be grown. Other faces, endings or oxygen contents can give very different values."], "substrate": {"formula": "V2AlC", "space_group": "P6_3/mmc", "lattice_lengths_A": [2.88, 2.88, 13.097], "face": "(0001)", "cells_in_the_ending": 1, "outer_planes_before_relaxing": "V, C at 1.1 Å, V at 2.3 Å", "on_the_relaxed_bare_face": "each element's outermost atom lies at a depth of 0.0 Å for V, 1.0 Å for C and 4.4 Å for Al", "bare_work_function_eV": 4.91}, "film": {"formula": "YbHg", "space_group": "Pm-3m", "lattice_lengths_A": [3.637, 3.637, 3.637], "face": "(111)", "cells_in_the_ending": 1, "outer_planes_before_relaxing": "Hg, Yb at 1.0 Å, Hg at 2.1 Å", "on_the_relaxed_bare_face": "each element's outermost atom lies at a depth of 0.0 Å for Hg and 0.9 Å for Yb", "note": "The lattice lengths are the unstrained crystal's, and the bare levels the strained film's.", "bare_work_function_eV": 3.87}, "fit": "1 cell of YbHg(111) on 3 of V₂AlC(0001), with [1-10] along [1-100], in 21.5 Å² and 36 atoms; the film is strained by −3.0% and −3.0% in the plane and +2.3% along its normal", "values": {"work_of_separation_J_per_m2": 2.84, "shortest_distance_across_A": 2.79, "contact_potential_eV": -1.04}, "standard_errors": {}, "definitions": {"work_of_separation_J_per_m2": "The energy to part the interface into two relaxed slabs, with the film still strained.", "shortest_distance_across_A": "The shortest distance between an atom of the substrate and one of the film.", "contact_potential_eV": "The film's work function less the substrate's, on the bare faces that join."}, "search": ["the learned potential PET-MAD, with D3's dispersion, relaxed 32 placings of 4 pairs of endings, and has a work of separation of 2.89 J/m² for this one", "V₂AlC ends, before relaxing and in one cell of its face, in V, C at 1.1 Å, V at 2.3 Å", "YbHg ends, before relaxing and in one cell of its face, in Hg, Yb at 1.0 Å, Hg at 2.1 Å", "the potential has no spin, and was given Ca in place of Yb"], "other_endings": ["in the same DFT with YbHg ending in Yb, Hg at 1.0 Å, Yb at 2.1 Å, which ranks 0.55 J/m² behind: contact potential −2.27 eV and work of separation 2.29 J/m², with a bare work function of 2.63 eV for YbHg and Hg–V nearest across (its joined cell's furthest atom, of Hg, moved 0.83 Å)", "in the same DFT with V₂AlC ending in Al, V at 2.1 Å, which ranks 0.63 J/m² behind: contact potential −0.39 eV and work of separation 2.25 J/m², with a bare work function of 4.26 eV for V₂AlC and Hg–Al nearest across (its joined cell's furthest atom, of Yb, moved 0.18 Å)"], "bonding": "shortest distance across 2.79 Å (Hg–V, the film's atom first); contacts within 1.17 times their covalent radii and 0.7 Å of both atoms' shortest: Hg–V 13.9 per nm² at 2.79–2.80 Å, Yb–V 13.9 per nm² at 3.37–3.38 Å", "structure": {"cell_A": [[0.0, 4.988, 0.0], [-4.32, -2.494, 0.0], [0.0, 0.0, 40.32]], "symbols": "Al V C V Al V C V Al V C V Al V C V Al V C V Al V C V Yb Hg Yb Hg Yb Hg Yb Hg Yb Hg Yb Hg", "substrate_atoms": 24, "positions_from_the_learned_potential_A": [[-2.88, 1.67, 7.41], [-1.44, 0.83, 9.62], [-2.88, 0.0, 10.74], [-2.88, 1.67, 11.87], [-1.44, 0.83, 14.02], [-2.88, 1.66, 16.18], [-2.87, -0.01, 17.32], [-1.44, 0.84, 18.41], [-4.32, -0.83, 7.41], [-2.88, -1.66, 9.62], [-4.32, -2.49, 10.74], [-4.32, -0.83, 11.87], [-2.88, -1.66, 14.02], [-4.32, -0.84, 16.18], [-0.01, 4.97, 17.31], [-2.9, 3.31, 18.41], [-1.44, -0.83, 7.41], [-4.32, 0.83, 9.62], [-1.44, 2.5, 10.74], [-1.44, -0.83, 11.87], [0.0, 3.33, 14.02], [-1.44, 4.15, 16.18], [-1.45, 2.5, 17.31], [-4.31, 0.82, 18.41], [-0.01, 1.63, 32.91], [-2.89, 1.63, 31.6], [-1.45, 4.13, 30.5], [-0.01, 1.64, 29.48], [-2.89, 1.63, 28.26], [-1.45, 4.13, 27.1], [-0.01, 1.64, 26.03], [-2.89, 1.64, 24.98], [-1.45, 4.13, 23.78], [-0.0, 1.64, 22.39], [-2.88, 1.64, 21.36], [-1.44, 4.13, 20.65]], "relaxed_positions_A": [[-2.88, 1.67, 7.41], [-1.44, 0.83, 9.62], [-2.88, 0.0, 10.74], [-2.88, 1.67, 11.87], [-1.44, 0.83, 14.02], [-2.88, 1.66, 16.18], [-2.87, -0.0, 17.32], [-1.44, 0.85, 18.4], [-4.32, -0.83, 7.41], [-2.88, -1.66, 9.62], [-4.32, -2.49, 10.74], [-4.32, -0.83, 11.87], [-2.88, -1.66, 14.02], [-4.32, -0.83, 16.18], [-0.01, 4.98, 17.32], [-2.9, 3.32, 18.4], [-1.44, -0.83, 7.41], [-4.32, 0.83, 9.62], [-1.44, 2.5, 10.74], [-1.44, -0.83, 11.87], [0.0, 3.33, 14.02], [-1.44, 4.15, 16.19], [-1.45, 2.5, 17.32], [-4.3, 0.82, 18.4], [-0.02, 1.65, 32.72], [-2.9, 1.65, 31.41], [-1.46, 4.14, 30.31], [-0.02, 1.65, 29.3], [-2.9, 1.65, 28.07], [-1.46, 4.14, 26.91], [-0.02, 1.65, 25.84], [-2.89, 1.66, 24.82], [-1.46, 4.15, 23.71], [-0.02, 1.65, 22.44], [-2.89, 1.66, 21.34], [-1.45, 4.16, 20.63]], "largest_force_eV_per_A": 0.014}, "run_times": ["structure search with the learned potential PET-MAD and D3 (36 atoms): 93 s on 16 vCPUs (Intel Xeon).", "r²SCAN+rVV10 relaxation of a slab in our DFT code, 5 runs (12 to 36 atoms): 96 to 619 s each on 16 vCPUs (Intel Xeon).", "r²SCAN+rVV10 single point of a slab in our DFT code, 5 runs (12 to 36 atoms): 85 to 526 s each on 16 vCPUs (Intel Xeon).", "r²SCAN+rVV10 relaxation of a slab in our DFT code, 2 runs (24 atoms): 24 to 34 s each on 16 vCPUs (AMD EPYC).", "r²SCAN+rVV10 single point of a slab in our DFT code, 2 runs (24 atoms): 29 to 33 s each on 16 vCPUs (Intel Xeon)."]}